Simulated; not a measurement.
{"material": "amorphous SiO₂/largely crystalline HfO₂ with an oxide layer of 50% Al and 50% B", "family": "dipole layers between amorphous silica and largely crystalline hafnia", "design": {"dopant": "Al", "codopant": "B", "share": 50}, "added_cations_1e14_per_cm2": {"Al": 3.63, "B": 3.63}, "method": "Learned potentials made this structure. NEP89 quenched the two films, and PET-MAD relaxed them, and then, with every mass set to 25 u, melted the middle of the stack at 5000 K, held it at 3200 K for 4.5 ps, cooled it to 1400 K in 9 ps and then to 100 K, and relaxed it. r²SCAN at 500 eV (PAW, Γ point, dipole correction) then relaxed it for up to 12 steps, towards 0.12 eV/Å. Atoms tagged 0 stayed where the potentials put them, and those tagged 2 moved as one body. The undoped stacks' and crystalline oxides' values were calculated beforehand in the DFT code, with the same PAW files. A threshold shift is the vacuum step of a blank, which is the same stack with a layer of HfO₂, less this stack's.", "check_against_measurements": "This method missed its check: for six elements, differences between mean shifts were 0.32 V off, where 0.25 was allowed and predicting no change gives 0.44. That supports a large change's direction, and not its size. The other quantities are unchecked. Measured with Al alone, in other stacks: +40 mV for each 10¹⁴/cm² (Suarez-Segovia et al., IEEE Electron Device Letters), and +0.12 V for 0.56 nm of its oxide (Zheng et al., IEEE Transactions on Electron Devices, 2022). No measured shift was compared for B.", "limits": "There is no silicon channel, gate metal or fixed charge, and the layer was put at the interface by hand. The potentials have no explicit long-range electrostatics. PET-MAD's energies favour large dipoles more than r²SCAN's do, so it probably exaggerates differences between layers. The slab's free faces can set its gap. The melt's height is fixed by an assumed volume for each oxide, which the added thickness mostly repeats.", "note": "This is one small glass. Its step scatters from glass to glass by 0.6 to 1.2 V, depending on the layer, so only the mean of many is a prediction. A state's shares are as the DFT code divides it among the atoms, and another division would give other shares.", "zero_of_the_shifts": "The blank only adds HfO₂ to HfO₂, which should shift nothing, yet its vacuum step lies 0.26 ± 0.05 V from that of the stack with no layer, for an unknown cause. So the zero of these shifts is unsure by about that much, and those from the blank were mostly more negative than the measured ones.", "threshold_shift_of_all_cells_V": {"mean": 0.003, "standard_error": 0.094, "cells": 128, "mean_from_the_stack_with_no_layer": 0.268}, "r2SCAN": {"vacuum_step_hafnia_less_silica_eV": -0.777, "slab_gap_eV": 4.17, "highest_filled_state_shares": {"Si": 0.0, "O": 0.96, "Hf": 0.04, "B": 0.0, "Al": 0.0}, "lowest_empty_state_shares": {"Si": 0.02, "O": 0.48, "Hf": 0.45, "B": 0.01, "Al": 0.03}, "threshold_shift_V": -1.625, "largest_force_left_eV_per_angstrom": 0.057, "dopants": {"Al": {"effective_coordination_number": 3.91, "oxygen_bond_angstrom": 1.764, "share_of_its_oxygens_on_Si": 0.47, "share_of_its_oxygens_on_Hf": 0.53}, "B": {"effective_coordination_number": 2.66, "oxygen_bond_angstrom": 1.348, "share_of_its_oxygens_on_Si": 0.64, "share_of_its_oxygens_on_Hf": 0.27}}, "Si_O_Si_bridges": 40, "oxygens_on_one_Si": 16, "O_O_bonds": 0}, "structure_from_the_learned_potentials": {"cell_angstrom": [10.5, 10.5, 29.0], "elements": "Si O O O O O Si Si Si O O Si O O O O Si O Si O O Si Si O O O Si O O Si O O Si Si O Si O Si O O Si Si Si O O O O O Si O O O O O O O O O Si O O O Si O Si O Si O O O Si O Hf Hf Hf O O O O O O O O O O O O Hf Hf Hf O O Hf Hf Hf O Hf Hf O Hf Hf O O O O O Hf O O O Hf Hf O Hf O O O Hf O Hf O O O O O O O O Hf O O O O O O Hf Hf Hf O Hf O O O O B O O O B Al O O Al Al B O O O O O Al B O O", "tags": "11100010111010010101100000010100011110001100100101010010101101101001010122221122211221111112112221212121112211112111221221111222221221212221112211111111111111111111", "positions_angstrom": [[1.129, 8.702, 12.96], [8.99, 5.234, 10.093], [4.074, 9.92, 9.933], [1.648, 9.165, 5.837], [3.771, 7.743, 5.459], [7.476, 1.032, 6.1], [2.378, 3.142, 11.168], [8.667, 5.42, 8.513], [7.016, 6.181, 13.116], [1.188, 2.241, 11.807], [5.958, 3.274, 11.524], [5.131, 8.196, 6.246], [9.512, 0.719, 12.734], [7.151, 5.95, 8.394], [3.136, 3.356, 7.403], [7.043, 7.153, 11.841], [9.757, 3.975, 6.491], [6.61, 8.979, 10.017], [4.71, 3.02, 7.375], [3.632, 2.157, 10.919], [1.993, 3.999, 9.806], [0.182, 9.459, 6.453], [2.316, 7.725, 6.156], [6.136, 0.165, 8.123], [9.752, 8.157, 6.116], [8.655, 4.036, 7.68], [6.038, 0.501, 6.563], [2.357, 8.876, 11.864], [9.465, 2.635, 5.686], [9.129, 4.657, 11.599], [4.958, 1.707, 6.437], [1.26, 6.576, 5.736], [10.224, 6.617, 6.301], [3.758, 8.792, 11.081], [4.142, 10.41, 14.297], [5.197, 2.353, 10.472], [5.468, 5.818, 13.51], [5.891, 5.716, 7.405], [1.317, 1.88, 8.704], [0.708, 3.971, 7.208], [5.658, 10.214, 9.561], [3.41, 3.616, 13.864], [0.189, 0.71, 8.863], [9.818, 6.382, 7.872], [2.669, 10.474, 16.327], [0.458, 9.828, 8.029], [9.933, 0.17, 5.738], [6.003, 0.956, 10.523], [9.016, 1.282, 6.454], [9.29, 3.036, 11.446], [6.062, 6.858, 6.231], [10.262, 0.614, 10.391], [9.345, 1.273, 8.074], [4.539, 5.926, 8.296], [3.687, 7.439, 10.177], [2.402, 7.455, 7.766], [1.078, 7.15, 13.51], [9.585, 5.311, 5.563], [10.174, 1.693, 11.623], [2.873, 4.094, 12.42], [4.741, 8.423, 7.817], [5.09, 8.892, 12.091], [8.145, 2.092, 15.551], [5.104, 2.772, 8.919], [6.683, 8.686, 11.604], [5.697, 9.625, 5.74], [1.774, 3.389, 8.273], [10.351, 5.44, 12.329], [5.662, 4.224, 6.805], [7.785, 4.853, 12.537], [3.788, 7.325, 8.573], [10.118, 8.928, 12.356], [4.408, 4.509, 23.101], [7.908, 9.761, 23.119], [6.157, 1.844, 22.004], [7.908, 0.729, 21.727], [2.387, 7.284, 19.848], [7.824, 9.594, 12.307], [6.159, 8.467, 23.488], [4.409, 3.256, 21.516], [7.911, 8.511, 21.534], [6.566, 2.22, 16.204], [4.711, 10.367, 17.857], [6.155, 5.656, 23.533], [6.154, 0.41, 23.54], [4.487, 2.449, 17.752], [6.077, 2.131, 19.847], [2.623, 6.22, 18.163], [6.22, 1.194, 18.075], [4.347, 8.95, 16.244], [6.322, 9.1, 16.088], [4.408, 0.728, 21.719], [9.819, 6.216, 18.167], [1.019, 3.421, 19.38], [4.407, 9.763, 23.116], [0.907, 0.73, 21.72], [0.907, 4.51, 23.106], [7.821, 3.654, 19.568], [4.41, 8.508, 21.532], [5.088, 3.83, 16.202], [7.906, 4.508, 23.104], [2.583, 2.367, 14.527], [2.657, 0.413, 23.537], [6.124, 0.96, 13.184], [7.898, 2.7, 14.1], [2.598, 4.715, 19.661], [2.659, 7.099, 22.013], [9.654, 3.217, 23.479], [9.898, 2.0, 19.813], [0.908, 7.339, 17.733], [4.394, 3.729, 19.426], [0.877, 8.61, 19.415], [9.66, 8.469, 23.49], [8.056, 9.271, 16.984], [8.032, 2.346, 18.122], [9.642, 2.677, 16.082], [7.908, 5.984, 21.721], [9.657, 1.847, 22.008], [4.066, 4.853, 17.622], [9.659, 7.1, 22.014], [2.659, 5.657, 23.534], [2.125, 10.097, 19.321], [10.037, 9.778, 18.027], [9.763, 7.327, 19.84], [8.534, 0.545, 16.029], [2.659, 3.217, 23.472], [0.903, 3.257, 21.522], [9.659, 0.412, 23.541], [2.658, 1.846, 22.002], [7.907, 3.257, 21.519], [6.199, 4.703, 19.397], [9.657, 5.657, 23.534], [0.909, 5.982, 21.72], [9.147, 5.203, 16.471], [0.908, 8.507, 21.532], [9.777, 1.238, 17.907], [0.908, 9.764, 23.115], [6.158, 7.099, 22.012], [6.156, 3.215, 23.473], [2.921, 0.852, 18.159], [4.21, 7.397, 14.833], [9.609, 4.596, 19.383], [4.409, 5.982, 21.715], [2.658, 8.469, 23.486], [9.159, 9.897, 12.457], [3.637, 5.003, 14.822], [0.623, 5.015, 14.546], [8.244, 7.293, 17.281], [4.452, 6.184, 14.378], [0.022, 4.259, 15.992], [7.801, 6.778, 14.38], [4.987, 3.144, 14.113], [6.468, 2.765, 13.103], [7.779, 6.141, 15.979], [0.505, 5.868, 13.487], [0.952, 4.721, 17.539], [6.42, 5.128, 16.202], [1.132, 2.008, 17.819], [3.794, 7.645, 17.502], [7.443, 10.207, 18.517], [2.451, 0.582, 14.706], [5.155, 0.368, 13.679], [2.769, 2.21, 19.808], [1.41, 9.91, 13.99]]}, "structure_after_r2SCAN": {"cell_angstrom": [10.5, 10.5, 29.0], "elements": "Si O O O O O Si Si Si O O Si O O O O Si O Si O O Si Si O O O Si O O Si O O Si Si O Si O Si O O Si Si Si O O O O O Si O O O O O O O O O Si O O O Si O Si O Si O O O Si O Hf Hf Hf O O O O O O O O O O O O Hf Hf Hf O O Hf Hf Hf O Hf Hf O Hf Hf O O O O O Hf O O O Hf Hf O Hf O O O Hf O Hf O O O O O O O O Hf O O O O O O Hf Hf Hf O Hf O O O O B O O O B Al O O Al Al B O O O O O Al B O O", "tags": "11100010111010010101100000010100011110001100100101010010101101101001010122221122211221111112112221212121112211112111221221111222221221212221112211111111111111111111", "positions_angstrom": [[1.155, 8.751, 12.936], [8.977, 5.233, 10.092], [4.113, 9.947, 9.945], [1.648, 9.165, 5.837], [3.771, 7.743, 5.459], [7.476, 1.032, 6.1], [2.395, 3.176, 11.165], [8.667, 5.42, 8.513], [7.004, 6.255, 13.087], [1.21, 2.265, 11.802], [5.978, 3.335, 11.502], [5.131, 8.196, 6.246], [9.532, 0.755, 12.74], [7.151, 5.95, 8.394], [3.136, 3.356, 7.403], [7.086, 7.175, 11.773], [9.757, 3.975, 6.491], [6.668, 9.038, 10.016], [4.71, 3.02, 7.375], [3.654, 2.189, 10.94], [1.996, 4.009, 9.795], [0.182, 9.459, 6.453], [2.316, 7.725, 6.156], [6.136, 0.165, 8.123], [9.752, 8.157, 6.116], [8.655, 4.036, 7.68], [6.038, 0.501, 6.563], [2.396, 8.914, 11.858], [9.465, 2.635, 5.686], [9.12, 4.699, 11.614], [4.958, 1.707, 6.437], [1.26, 6.576, 5.736], [10.224, 6.617, 6.301], [3.798, 8.812, 11.086], [4.105, 10.504, 14.23], [5.215, 2.392, 10.476], [5.438, 5.953, 13.455], [5.891, 5.716, 7.405], [1.317, 1.88, 8.704], [0.708, 3.971, 7.208], [5.692, 10.253, 9.578], [3.419, 3.727, 13.833], [0.189, 0.71, 8.863], [9.818, 6.382, 7.872], [2.628, 10.649, 16.288], [0.458, 9.828, 8.029], [9.933, 0.17, 5.738], [6.032, 1.002, 10.528], [9.016, 1.282, 6.454], [9.309, 3.078, 11.476], [6.062, 6.858, 6.231], [10.259, 0.652, 10.393], [9.345, 1.273, 8.074], [4.539, 5.926, 8.296], [3.709, 7.465, 10.174], [2.402, 7.455, 7.766], [1.097, 7.203, 13.482], [9.585, 5.311, 5.563], [10.188, 1.73, 11.628], [2.88, 4.173, 12.378], [4.741, 8.423, 7.817], [5.137, 8.905, 12.082], [8.099, 2.266, 15.595], [5.104, 2.772, 8.919], [6.73, 8.716, 11.595], [5.697, 9.625, 5.74], [1.774, 3.389, 8.273], [10.339, 5.508, 12.315], [5.662, 4.224, 6.805], [7.779, 4.902, 12.562], [3.788, 7.325, 8.573], [10.149, 8.975, 12.318], [4.377, 4.764, 23.089], [7.877, 10.016, 23.108], [6.127, 2.099, 21.993], [7.877, 0.984, 21.715], [2.364, 7.541, 19.832], [7.852, 9.625, 12.324], [6.129, 8.722, 23.477], [4.378, 3.511, 21.504], [7.881, 8.765, 21.522], [6.535, 2.444, 16.234], [4.642, 10.583, 17.821], [6.125, 5.911, 23.522], [6.124, 0.665, 23.529], [4.447, 2.657, 17.745], [6.028, 2.362, 19.843], [2.597, 6.461, 18.162], [6.167, 1.392, 18.094], [4.326, 9.141, 16.238], [6.289, 9.314, 16.066], [4.377, 0.983, 21.707], [9.782, 6.443, 18.14], [0.997, 3.66, 19.368], [4.377, 10.018, 23.104], [0.877, 0.985, 21.708], [0.877, 4.765, 23.095], [7.779, 3.861, 19.553], [4.38, 8.763, 21.521], [5.045, 4.032, 16.198], [7.876, 4.763, 23.093], [2.593, 2.471, 14.474], [2.627, 0.668, 23.525], [6.113, 1.051, 13.166], [7.882, 2.757, 14.1], [2.568, 4.96, 19.659], [2.629, 7.354, 22.002], [9.624, 3.472, 23.468], [9.912, 2.228, 19.799], [0.88, 7.568, 17.717], [4.353, 3.956, 19.419], [0.833, 8.832, 19.414], [9.63, 8.724, 23.478], [7.984, 9.458, 17.077], [8.004, 2.481, 18.164], [9.58, 2.886, 16.112], [7.878, 6.239, 21.709], [9.626, 2.102, 21.997], [4.016, 5.061, 17.596], [9.629, 7.355, 22.003], [2.629, 5.912, 23.522], [2.014, 10.367, 19.256], [9.931, 9.984, 18.064], [9.728, 7.545, 19.816], [8.476, 0.738, 16.12], [2.628, 3.472, 23.46], [0.873, 3.512, 21.511], [9.628, 0.667, 23.529], [2.627, 2.101, 21.991], [7.877, 3.512, 21.508], [6.17, 4.912, 19.34], [9.627, 5.912, 23.523], [0.879, 6.236, 21.708], [9.16, 5.452, 16.393], [0.878, 8.762, 21.521], [9.777, 1.453, 17.913], [0.877, 10.018, 23.104], [6.128, 7.354, 22.001], [6.126, 3.47, 23.462], [2.875, 1.088, 18.109], [4.198, 7.525, 14.831], [9.552, 4.811, 19.335], [4.379, 6.237, 21.704], [2.627, 8.724, 23.475], [9.188, 9.934, 12.451], [3.62, 5.126, 14.776], [0.647, 5.075, 14.515], [8.168, 7.467, 17.287], [4.44, 6.326, 14.346], [0.006, 4.441, 15.998], [7.754, 6.919, 14.335], [4.995, 3.27, 14.09], [6.464, 2.859, 13.1], [7.746, 6.34, 15.956], [0.514, 5.929, 13.464], [0.919, 4.947, 17.534], [6.394, 5.312, 16.163], [1.112, 2.264, 17.763], [3.812, 7.849, 17.512], [7.252, 10.318, 18.581], [2.426, 0.689, 14.651], [5.146, 0.449, 13.651], [2.736, 2.443, 19.782], [1.416, 9.964, 13.963]]}, "run_times": ["melt and quench of 2 cells with the learned potential PET-MAD, 64 runs (164 atoms): 2,103 to 6,297 s each on 4 vCPUs (AMD EPYC, Intel Xeon).", "r²SCAN relaxation, 128 runs (164 atoms): 118 to 925 s each on 16 vCPUs (AMD EPYC, Intel Xeon).", "HSE06 single point, 4 runs (164 atoms): 369 to 558 s each on 16 vCPUs (AMD EPYC)."]}